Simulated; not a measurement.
{"formula": "Gd2Mo3O12", "space_group": "P-42_1m", "property": "core-level shift in X-ray photoemission", "of": {"line": "Mo 3d", "reference": "molybdenum, in space group 229"}, "method": {"name": "r²SCAN without spin–orbit coupling, with a core electron taken out of one atom in a supercell of 68 atoms, and the valence electrons relaxed (ΔSCF). Our own script subtracts the reference crystal's result", "program": "VASP 6.6.1, with our DFT code and pydefect 0.10.1 for a charged supercell's images", "known_error": "Our only tests on magnets were ten lines of Fe, Co, Ni, NiO, Co₃Sn₂S₂, CuBi₂O₄ and VN (to which r²SCAN gives moments), of which divalent Cu's lay 1.5 eV below the measured one, and the others from 0.7 below to 0.4 above, while in ionic oxides without moments most lines were about 1 eV too high."}, "notes": ["The hole leaves the supercell charged. The screening part includes a correction of +0.54 eV for its periodic images, with the electrons' permittivity of 3.5 to 3.7 that our DFT code gives in PBEsol+U.", "Counted from the valence band's top, as the known error's measurements of such crystals are too, a shift tells as much of that top as of the atom's charge. Counted from the Fermi level, as most spectra are, the line would lie higher by up to that top's real distance from the conduction band. The top is r²SCAN's, whose error differs between kinds of state, so a small shift between two crystals with unlike tops may be the functional's.", "The f states of Gd are treated as ordinary bands, without spin–orbit coupling or a correction for their correlation. If they lie at the valence band's top, the energy, which is counted from there, is less sure than usual.", "The sites of Mo are numbered as the structure lists them, and a value without a site is the mean over its atoms.", "A positive shift is a higher binding energy than the reference's. The initial-state part is from the level's depth in the ground state, and the screening part is positive where the hole is screened less well than in the reference. Satellites, vibrations and surfaces are left out.", "The level's depth is from the crystal's own cell, and the screening part from two runs of the supercell with the same settings, with the hole and without. There the hole's atom is a species of its own, and the others may have softer PAW files.", "The reference was calculated at its measured structure.", "The remaining notes are on the crystal's structure and ground state.", "A real form can lie above another if it is made at high pressure or temperature. DFT can also misrank two forms, as r²SCAN puts rutile above anatase, and hcp Co above bcc.", "In a wide-gap oxide of Ti, V, Nb, Ta, Mo or W, the gap in r²SCAN is typically 0 to 15% below the measured edge of absorption, by our tests.", "r²SCAN can choose the wrong magnetic order, or give one to a crystal that really has none."], "caution": "The crystal's structure or ground state is in some doubt; see the notes after the results.", "structure": {"cell": {"a": 7.437, "c": 10.67}, "sites": [["Gd", "4e", 0.1875, 0.6875, 0.2615], ["Mo", "2a", 0, 0, 0], ["Mo", "4e", 0.2076, 0.7076, 0.6445], ["O", "4e", 0.1952, 0.6952, 0.4807], ["O", "4e", 0.3726, 0.8726, 0.6899], ["O", "8f", 0.0019, 0.2255, 0.7038], ["O", "8f", 0.0404, 0.8113, 0.0958]], "relaxed_in": "r²SCAN", "starting_structure": "a calculated one from the Materials Project"}, "values": {"binding_energy_from_the_valence_band_top_eV": 229.53, "binding_energy_shift_eV": 1.63, "initial_state_part_eV": -0.51, "screening_part_eV": 2.14, "binding_energy_from_the_valence_band_top_by_site_eV": {"Mo1": 229.34, "Mo2": 229.63}, "binding_energy_shift_by_site_eV": {"Mo1": 1.44, "Mo2": 1.73}, "initial_state_part_by_site_eV": {"Mo1": -0.73, "Mo2": -0.41}, "screening_part_by_site_eV": {"Mo1": 2.16, "Mo2": 2.13}, "counted_from": "the valence band's top", "reference_counted_from": "the Fermi level"}, "ground_state": {"method": "r²SCAN", "program": "our DFT code", "energy_above_hull_meV_per_atom": 10, "magnetic_order": "antiferromagnetic", "kind_of_order_is_decided_in_this_method": false}, "notes_on_the_results": {"notes": ["The spins were started in the crystal's antiferromagnetic order. The reference, molybdenum, is calculated with no moments allowed, so any shift includes what the moments themselves do.", "The remaining notes are on the crystal's structure and ground state.", "The crystal lies 10 meV per atom above another structure of this formula, a measured one (COD 4002087) in space group C2/c.", "The magnetic order is undecided, since the lowest states are too close to rank with confidence."]}, "run_times": {"this_property": ["Our DFT code, PBEsol+U DFPT permittivity and Born charges with their ground state (34 atoms, 3×3×3 k-mesh, 4×4×4 k-mesh for the field's response in a reduced basis, spin-polarised): 9.1 min on 16 vCPUs (AMD EPYC).", "pydefect, image-charge correction: 2 s on 4 vCPUs (Intel Xeon).", "Its runs, timed or not, include those on its reference."]}}